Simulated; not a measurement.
{"material": "amorphous SiO₂/largely crystalline HfO₂ with an oxide layer of 75% Sc and 25% C", "family": "dipole layers between amorphous silica and largely crystalline hafnia", "design": {"dopant": "Sc", "codopant": "C", "share": 25}, "added_cations_1e14_per_cm2": {"C": 1.81, "Sc": 5.44}, "method": "Learned potentials made this structure. NEP89 quenched the two films, and PET-MAD relaxed them, and then, with every mass set to 25 u, melted the middle of the stack at 5000 K, held it at 3200 K for 4.5 ps, cooled it to 1400 K in 9 ps and then to 100 K, and relaxed it. r²SCAN at 500 eV (PAW, Γ point, dipole correction) then relaxed it for up to 12 steps, towards 0.12 eV/Å. Atoms tagged 0 stayed where the potentials put them, and those tagged 2 moved as one body. The undoped stacks' and crystalline oxides' values were calculated beforehand in the DFT code, with the same PAW files. A threshold shift is the vacuum step of a blank, which is the same stack with a layer of HfO₂, less this stack's. In trials with C alone, no chain of bonds joined the silica to the hafnia in 12 of 16 cells. The shift of such a cell is that of two separate faces with the oxide between them, and not of a bonded gate stack. About half of the carbon was free CO₂.", "check_against_measurements": "This method missed its check: for six elements, differences between mean shifts were 0.32 V off, where 0.25 was allowed and predicting no change gives 0.44. That supports a large change's direction, and not its size. The other quantities are unchecked. No measured shift was compared for C. Measured with Sc alone, in other stacks: −0.05 V for a whole film of its oxide, with fixed charge taken out (Adachi et al., ECS Transactions 11(4), 157, 2007).", "limits": "There is no silicon channel, gate metal or fixed charge, and the layer was put at the interface by hand. The potentials have no explicit long-range electrostatics. PET-MAD's energies favour large dipoles more than r²SCAN's do, so it probably exaggerates differences between layers. The slab's free faces can set its gap. The melt's height is fixed by an assumed volume for each oxide, which the added thickness mostly repeats.", "note": "This is one small glass. Its step scatters from glass to glass by 0.6 to 1.2 V, depending on the layer, so only the mean of many is a prediction. A state's shares are as the DFT code divides it among the atoms, and another division would give other shares.", "zero_of_the_shifts": "The blank only adds HfO₂ to HfO₂, which should shift nothing, yet its vacuum step lies 0.26 ± 0.05 V from that of the stack with no layer, for an unknown cause. So the zero of these shifts is unsure by about that much, and those from the blank were mostly more negative than the measured ones. This layer's mean shift is negative from the blank and positive from the stack with no layer, so the calculation doesn't show which way it moves a threshold.", "threshold_shift_of_all_cells_V": {"mean": -0.112, "standard_error": 0.085, "cells": 128, "mean_from_the_stack_with_no_layer": 0.152}, "r2SCAN": {"vacuum_step_hafnia_less_silica_eV": -1.151, "slab_gap_eV": 3.727, "highest_filled_state_shares": {"O": 0.96, "Si": 0.0, "Hf": 0.04, "Sc": 0.01, "C": 0.0}, "lowest_empty_state_shares": {"O": 0.42, "Si": 0.0, "Hf": 0.57, "Sc": 0.0, "C": 0.01}, "threshold_shift_V": -0.852, "largest_force_left_eV_per_angstrom": 0.833, "dopants": {"C": {"effective_coordination_number": 2.49, "oxygen_bond_angstrom": 1.221, "share_of_its_oxygens_on_Si": 0.0, "share_of_its_oxygens_on_Hf": 0.6}, "Sc": {"effective_coordination_number": 4.86, "oxygen_bond_angstrom": 2.064, "share_of_its_oxygens_on_Si": 0.33, "share_of_its_oxygens_on_Hf": 0.71}}, "Si_O_Si_bridges": 41, "oxygens_on_one_Si": 14, "O_O_bonds": 0}, "structure_from_the_learned_potentials": {"cell_angstrom": [10.5, 10.5, 30.0], "elements": "O O Si O Si Si Si O O O O Si O O O O O O O Si O Si O Si O Si Si O O Si O Si O O O O O Si O O Si O Si Si O O Si O O O O Si Si O O O Si O Si O O O O O O O O Si O Si Si O Hf O O Hf O Hf O O Hf O Hf O O O O O Hf Hf O O Hf O O O O Hf O O Hf O O O O O O O Hf Hf O O O O Hf O Hf O Hf Hf O O Hf Hf Hf O O Hf O O Hf O Hf O O O O Hf O Hf O O O O O O Sc O O Sc Sc O O O O Sc O O O O C O Sc C Sc", "tags": "011100011011011010010101011011011011110001000101111110110001100010011101221111111222212112211211212112111122122121222221122211212222211122112121111111111111111111111", "positions_angstrom": [[1.367, 3.552, 9.332], [8.948, 4.722, 15.743], [6.928, 4.803, 9.846], [8.56, 2.656, 12.923], [2.68, 0.043, 7.537], [1.785, 3.06, 7.836], [7.221, 2.867, 6.221], [1.902, 5.878, 12.882], [8.868, 9.16, 11.278], [1.906, 1.447, 7.769], [7.264, 6.758, 13.398], [0.412, 5.844, 12.22], [5.672, 4.278, 8.924], [9.402, 8.542, 19.011], [0.338, 4.479, 11.399], [3.459, 10.0, 8.883], [1.826, 0.789, 13.776], [0.466, 3.497, 6.911], [2.461, 7.602, 8.863], [8.782, 9.918, 19.493], [6.526, 1.433, 5.82], [2.397, 5.736, 14.416], [8.234, 2.994, 7.573], [7.522, 9.968, 10.858], [9.153, 5.465, 6.843], [6.18, 5.862, 12.63], [4.613, 9.468, 12.037], [6.089, 9.77, 7.054], [6.183, 9.494, 11.653], [4.53, 7.532, 14.231], [8.081, 5.749, 9.162], [10.43, 8.756, 11.109], [9.956, 2.179, 10.701], [5.876, 3.805, 6.434], [3.822, 0.375, 11.907], [0.08, 7.133, 11.305], [6.266, 5.69, 11.034], [0.797, 3.086, 10.75], [10.291, 7.312, 8.156], [7.688, 7.738, 7.632], [4.943, 3.433, 7.745], [6.183, 10.0, 16.101], [8.811, 6.591, 7.964], [9.366, 3.856, 6.691], [3.839, 0.305, 6.39], [3.834, 8.46, 11.029], [5.399, 0.698, 6.786], [1.934, 2.241, 11.543], [0.38, 3.346, 14.635], [4.699, 6.53, 12.972], [9.868, 5.629, 13.462], [10.273, 4.88, 14.844], [8.459, 2.4, 11.32], [5.242, 8.067, 8.844], [7.678, 3.566, 10.556], [1.222, 9.048, 15.058], [3.756, 8.474, 9.415], [8.5, 3.417, 5.302], [6.584, 8.789, 8.221], [4.504, 9.033, 13.614], [9.829, 0.132, 14.139], [1.533, 9.385, 7.241], [3.312, 3.668, 7.534], [7.314, 9.8, 9.27], [0.124, 6.968, 17.289], [0.505, 9.265, 9.634], [5.182, 1.82, 7.976], [0.781, 9.987, 13.849], [7.653, 1.027, 11.159], [2.842, 1.438, 12.608], [1.046, 8.33, 8.42], [0.798, 9.387, 12.339], [8.395, 9.698, 23.164], [4.897, 0.633, 24.691], [1.362, 9.372, 18.03], [1.282, 0.771, 18.602], [7.352, 6.642, 17.001], [7.896, 3.449, 17.286], [6.916, 5.32, 19.442], [4.876, 9.644, 21.073], [9.723, 2.582, 20.454], [10.142, 5.566, 22.883], [1.391, 4.447, 23.168], [3.145, 0.31, 22.88], [3.143, 5.557, 22.873], [8.235, 9.766, 21.06], [10.145, 0.315, 22.872], [1.289, 1.662, 16.839], [9.375, 1.968, 14.534], [6.645, 7.033, 24.265], [1.393, 0.632, 24.692], [3.364, 3.535, 19.384], [1.839, 8.098, 16.701], [1.39, 3.074, 24.642], [1.065, 5.709, 15.375], [7.369, 10.398, 18.808], [4.89, 3.075, 24.646], [5.361, 7.15, 17.616], [3.143, 3.031, 22.686], [5.245, 1.914, 20.702], [6.665, 3.484, 20.477], [8.392, 5.886, 24.698], [6.066, 1.174, 14.506], [5.056, 4.779, 21.099], [1.732, 7.281, 20.207], [1.48, 9.722, 21.139], [10.144, 8.288, 22.685], [6.644, 8.287, 22.681], [6.28, 6.659, 20.82], [10.145, 7.036, 24.27], [4.894, 5.884, 24.687], [4.052, 2.463, 16.31], [10.145, 3.039, 22.684], [8.518, 4.175, 21.151], [3.145, 7.03, 24.261], [3.144, 8.283, 22.677], [10.146, 1.782, 24.266], [6.646, 0.314, 22.874], [6.645, 1.78, 24.27], [3.034, 5.519, 19.975], [7.876, 1.801, 20.713], [8.395, 0.632, 24.692], [1.394, 9.697, 23.163], [3.144, 1.78, 24.27], [10.45, 6.679, 21.019], [4.27, 7.105, 20.372], [8.394, 8.327, 24.638], [3.024, 8.934, 20.315], [4.893, 8.325, 24.635], [8.396, 3.074, 24.64], [4.894, 4.442, 23.167], [6.645, 5.562, 22.876], [8.394, 4.449, 23.17], [9.274, 3.315, 18.658], [1.734, 5.74, 18.157], [8.446, 6.855, 20.877], [1.396, 8.326, 24.636], [4.896, 9.696, 23.164], [3.12, 0.388, 19.402], [6.45, 0.313, 20.508], [1.396, 5.885, 24.694], [1.288, 4.972, 21.099], [6.639, 3.035, 22.689], [6.41, 2.867, 18.501], [6.205, 4.215, 16.207], [9.861, 0.637, 19.352], [7.161, 5.849, 15.189], [1.196, 2.121, 20.217], [10.168, 5.811, 19.081], [5.049, 3.374, 14.682], [4.655, 3.6, 17.811], [6.455, 7.844, 19.178], [3.28, 4.499, 14.872], [3.686, 8.221, 17.454], [5.49, 7.203, 15.47], [2.315, 2.46, 15.406], [6.195, 4.486, 13.512], [3.042, 7.176, 14.864], [4.334, 5.566, 18.121], [8.248, 1.955, 16.089], [0.534, 6.148, 18.175], [3.655, 2.387, 13.579], [3.205, 2.017, 20.688], [6.122, 0.332, 15.315], [8.32, 6.929, 18.711]]}, "structure_after_r2SCAN": {"cell_angstrom": [10.5, 10.5, 30.0], "elements": "O O Si O Si Si Si O O O O Si O O O O O O O Si O Si O Si O Si Si O O Si O Si O O O O O Si O O Si O Si Si O O Si O O O O Si Si O O O Si O Si O O O O O O O O Si O Si Si O Hf O O Hf O Hf O O Hf O Hf O O O O O Hf Hf O O Hf O O O O Hf O O Hf O O O O O O O Hf Hf O O O O Hf O Hf O Hf Hf O O Hf Hf Hf O O Hf O O Hf O Hf O O O O Hf O Hf O O O O O O Sc O O Sc Sc O O O O Sc O O O O C O Sc C Sc", "tags": "011100011011011010010101011011011011110001000101111110110001100010011101221111111222212112211211212112111122122121222221122211212222211122112121111111111111111111111", "positions_angstrom": [[1.367, 3.552, 9.332], [8.93, 5.039, 15.768], [6.901, 4.859, 9.858], [8.558, 2.732, 12.976], [2.68, 0.043, 7.537], [1.785, 3.06, 7.836], [7.221, 2.867, 6.221], [1.836, 6.173, 12.971], [8.855, 9.315, 11.296], [1.906, 1.447, 7.769], [7.262, 6.951, 13.214], [0.386, 6.022, 12.263], [5.672, 4.278, 8.924], [9.44, 9.906, 18.362], [0.394, 4.701, 11.372], [3.459, 10.0, 8.883], [1.569, 1.168, 13.598], [0.466, 3.497, 6.911], [2.461, 7.602, 8.863], [8.737, 11.08, 19.189], [6.526, 1.433, 5.82], [2.345, 6.002, 14.502], [8.234, 2.994, 7.573], [7.509, 10.097, 10.84], [9.153, 5.465, 6.843], [6.13, 6.036, 12.544], [4.564, 9.664, 12.01], [6.089, 9.77, 7.054], [6.137, 9.732, 11.633], [4.516, 7.728, 14.183], [8.081, 5.749, 9.162], [10.401, 8.872, 11.12], [10.049, 2.328, 10.862], [5.876, 3.805, 6.434], [3.729, 0.556, 11.908], [-0.008, 7.262, 11.323], [6.181, 5.813, 10.945], [0.862, 3.278, 10.812], [10.291, 7.312, 8.156], [7.688, 7.738, 7.632], [4.943, 3.433, 7.745], [6.789, 10.117, 15.944], [8.811, 6.591, 7.964], [9.366, 3.856, 6.691], [3.839, 0.305, 6.39], [3.832, 8.594, 11.022], [5.399, 0.698, 6.786], [2.14, 2.653, 11.576], [0.381, 3.551, 14.693], [4.673, 6.731, 12.917], [9.844, 5.766, 13.49], [10.269, 5.066, 14.895], [8.5, 2.517, 11.368], [5.242, 8.067, 8.844], [7.7, 3.687, 10.626], [1.519, 9.532, 15.003], [3.756, 8.474, 9.415], [8.5, 3.417, 5.302], [6.584, 8.789, 8.221], [4.472, 9.228, 13.579], [9.772, 0.149, 14.183], [1.533, 9.385, 7.241], [3.312, 3.668, 7.534], [7.314, 9.8, 9.27], [0.191, 7.951, 16.941], [0.505, 9.265, 9.634], [5.182, 1.82, 7.976], [0.775, 10.214, 13.78], [7.714, 1.162, 11.051], [2.846, 1.681, 12.655], [1.046, 8.33, 8.42], [0.802, 9.508, 12.32], [8.513, 10.796, 22.957], [5.015, 1.732, 24.484], [2.09, 9.918, 18.328], [1.34, 1.335, 18.825], [7.541, 7.366, 16.767], [7.934, 3.761, 17.188], [6.907, 6.57, 19.324], [5.122, 10.634, 20.883], [9.866, 3.683, 20.27], [10.26, 6.664, 22.676], [1.508, 5.545, 22.961], [3.263, 1.408, 22.673], [3.261, 6.656, 22.666], [8.198, 10.808, 20.741], [10.263, 1.414, 22.665], [1.357, 1.88, 16.893], [9.505, 2.052, 14.521], [6.763, 8.132, 24.058], [1.511, 1.73, 24.486], [3.392, 4.552, 19.217], [2.324, 8.881, 16.675], [1.508, 4.172, 24.436], [1.038, 5.878, 15.48], [7.399, 11.802, 18.548], [5.008, 4.174, 24.439], [5.635, 7.915, 17.45], [3.26, 4.13, 22.479], [5.297, 3.106, 20.688], [6.768, 4.742, 20.339], [8.51, 6.984, 24.492], [6.136, 1.408, 14.601], [5.042, 5.911, 20.914], [1.954, 8.169, 20.37], [1.529, 10.785, 20.867], [10.261, 9.387, 22.479], [6.762, 9.385, 22.475], [6.587, 8.138, 20.507], [10.262, 8.134, 24.064], [5.012, 6.983, 24.481], [4.097, 2.982, 16.421], [10.263, 4.138, 22.478], [8.693, 5.408, 20.925], [3.263, 8.129, 24.054], [3.262, 9.382, 22.47], [10.263, 2.88, 24.059], [6.764, 1.413, 22.668], [6.763, 2.878, 24.063], [3.307, 6.499, 19.822], [7.984, 2.989, 20.613], [8.513, 1.731, 24.485], [1.512, 10.796, 22.957], [3.262, 2.879, 24.064], [10.616, 7.519, 20.798], [4.515, 8.243, 19.752], [8.511, 9.426, 24.431], [3.211, 9.909, 20.216], [5.011, 9.424, 24.428], [8.514, 4.172, 24.433], [5.011, 5.541, 22.96], [6.763, 6.66, 22.669], [8.512, 5.548, 22.963], [9.306, 4.285, 18.461], [1.954, 7.065, 17.918], [8.694, 8.123, 20.449], [1.514, 9.424, 24.43], [5.013, 10.795, 22.957], [3.314, 1.4, 19.4], [6.499, 1.591, 20.322], [1.514, 6.983, 24.487], [1.364, 5.804, 20.871], [6.757, 4.134, 22.482], [6.425, 3.895, 18.539], [6.315, 4.621, 16.094], [9.882, 1.735, 19.321], [7.266, 6.249, 15.091], [1.295, 3.031, 20.06], [10.382, 6.872, 18.805], [5.088, 3.645, 14.681], [4.682, 4.43, 17.662], [6.794, 9.052, 18.761], [3.289, 4.764, 14.815], [4.228, 9.147, 16.737], [5.556, 7.385, 15.339], [2.383, 2.76, 15.511], [6.159, 4.66, 13.394], [3.054, 7.414, 14.908], [4.418, 6.419, 17.902], [8.367, 2.22, 16.029], [0.68, 7.268, 17.872], [3.7, 2.418, 13.783], [3.265, 3.078, 20.556], [6.454, 0.519, 15.3], [8.619, 8.104, 18.284]]}, "run_times": ["melt and quench of 2 cells with the learned potential PET-MAD, 64 runs (165 atoms): 2,082 to 5,912 s each on 4 vCPUs (AMD EPYC, Intel Xeon).", "r²SCAN relaxation, 128 runs (165 atoms): 123 to 1,053 s each on 16 vCPUs (AMD EPYC, Intel Xeon).", "HSE06 single point, 4 runs (165 atoms): 531 to 640 s each on 16 vCPUs (AMD EPYC, Intel Xeon)."]}